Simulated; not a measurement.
{"formula": "La2IrO5", "space_group": "I4/m", "property": "band gap and magnetic moments under pressure", "method": {"name": "r²SCAN, from cells of slightly less and more volume with the shape and atoms relaxed, at 0 K", "program": "dft", "known_error": "In our tests of r²SCAN on nine mostly stiff crystals without moments, the gap's dE/d ln V was on average 1.0 eV from the measured one and its dE/dP 7 meV per GPa, though a soft crystal's error per GPa can be many times that, and those tests say nothing of a magnet's slopes."}, "notes": ["The slopes leave out spin–orbit coupling, which can change them.", "The remaining notes are on the crystal's structure and ground state.", "The magnetic orders were compared without spin–orbit coupling, which is strong on Ir, and can change which is lowest.", "r²SCAN can choose the wrong magnetic order, or give one to a crystal that really has none."], "caution": "The crystal's structure or ground state is in some doubt; see the notes after the results.", "values": {"gap_slope_with_pressure_meV_per_GPa": -14.5, "gap_slope_with_log_volume_eV": 1.91, "least_direct_gap_slope_with_log_volume_eV": 1.28, "log_moment_slope_with_log_volume": 0.77, "hydrostatic_bulk_modulus_GPa": 132}, "structure": {"cell": {"a": 9.074, "c": 5.841}, "sites": [["La", "8h", 0.1072, 0.3199, 0], ["Ir", "4e", 0, 0, 0.2658], ["O", "4d", 0, 0.5, 0.25], ["O", "16i", 0.0943, 0.8107, 0.2454]], "relaxed_in": "r²SCAN", "starting_structure": "a calculated one from the Open Quantum Materials Database"}, "ground_state": {"method": "r²SCAN", "program": "dft", "energy_above_hull_meV_per_atom": 28, "band_gap_eV": 0.32, "band_gap_with_spin_orbit_eV": 0.3, "magnetic_order": "antiferromagnetic", "kind_of_order_is_decided_in_this_method": false}, "notes_on_the_results": {"notes": ["With 1% less and more volume (steps of 0.01 in ln V), and the shape and atoms relaxed, in the same magnetic order, the pressure changes by +1.35 and −1.29 GPa, which is a bulk modulus of 132 GPa. Each 1% of volume changes a by 0.24% and c by 0.53%.", "The r²SCAN gap changes by −19 meV when squeezed and by +19 meV when stretched, so dE/d ln V is 1.91 eV and dE/dP is −14.5 meV per GPa.", "The least direct gap changes by −13 meV when squeezed and by +13 meV when stretched, so its dE/d ln V is 1.28 eV and its dE/dP is −9.7 meV per GPa.", "The integral of the spin density's size, which is 0.33 μB per atom, changes by −0.79% when squeezed and by +0.76% when stretched, so d ln m/d ln V is 0.77.", "The remaining notes are on the crystal's structure and ground state.", "The magnetic order is undecided, since the states that were compared may fill their orbitals differently.", "A distortion to a lower symmetry strains the crystal by up to 1.3% and shifts atoms by up to 0.04 Å, which is averaged out in the structure that is given.", "The ground state's band edges weren't searched for again with spin–orbit coupling, so its gap with that may be too wide.", "Without a U, the gap in r²SCAN of a compound with moments on an open d shell can be several times too narrow."]}, "run_times": {"this_property": ["r²SCAN relaxation in a fixed cell, 9 runs (32 atoms, 84 k-points, spin-polarised): from 58 s (1 step) to 6.4 min (8 steps) on 16 vCPUs (AMD EPYC), summing to 40 min.", "r²SCAN single point with band energies, 3 runs (32 atoms, 84 k-points, bands at 54 k-points, spin-polarised): 63 s to 2.3 min each on 16 vCPUs (AMD EPYC), summing to 4.5 min.", "Together these used 12 vCPU-hours."]}}